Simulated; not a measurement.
{"formula": "Y6Cu2Al", "space_group": "Immm", "property": "optical response and colour of a metal", "method": {"name": "r²SCAN", "program": "dft", "known_error": "In our tests on 21 metals, its reflectance near 633 nm missed the measured one by 4 percentage points in the median, but by 19 to 28 in copper, TiN and AuAl₂, and in an earlier test by 38 in VN."}, "notes": ["The spectrum is that of independent particles, without local fields or spin–orbit coupling. The free electrons' damping isn't calculated, but taken as 0.1 eV. The transitions between bands are smeared by 0.1 eV, and their lifetimes, which would smooth peaks and dips, are left out.", "A reflectance is a flat surface's at normal incidence, and the colour is that of its mirror reflection in daylight. They and ε are means over polarisations. The film is free-standing and has that mean ε, and the sunlight is AM1.5G. The sphere is far smaller than the wavelength, and a value for a range is a mean over photon energy.", "r²SCAN puts the filled d bands of Cu too high, so any transitions from them begin too low, in a true metal by some tenths of an eV.", "The lowest plasmon is taken as the first energy at which ε₁ rises through zero with an ε₂ under 2, or under 5 if that zero is sharp. The strongest peak of energy loss can lie far higher. Over 8 eV ε₁ often grazes zero, so the plasmon can be many eV wide, and another zero could have counted. Its energy hasn't been tested against measurement."], "structure": {"cell": {"a": 9.371, "b": 9.863, "c": 10.159}, "sites": [["Y", "8l", 0, 0.3095, 0.2395], ["Y", "8m", 0.1923, 0, 0.1736], ["Y", "8n", 0.281, 0.3191, 0], ["Cu", "4g", 0, 0.1685, 0], ["Cu", "4i", 0, 0, 0.3812], ["Al", "2b", 0, 0.5, 0.5], ["Al", "2d", 0.5, 0, 0.5]], "relaxed_in": "r²SCAN", "starting_structure": "a calculated one from the Alexandria database"}, "values": {"unscreened_plasma_energy_of_free_electrons_eV": 1.86, "least_unscreened_plasma_energy_over_polarisations_eV": 1.75, "polarisation_of_plasmon_and_onset": "along a", "lowest_plasmon_eV": 12.62, "interband_onset_eV": null, "reflectance_percent": {"450 nm": 49, "550 nm": 51, "633 nm": 57, "650 nm": 58}, "permittivity_at_633_nm": {"ε1": -5.5, "ε2": 15}, "interband_ε2": {"0.5 eV": 71, "0.75 eV": 48, "1 eV": 35, "1.25 eV": 31, "1.5 eV": 26, "2 eV": 15, "3 eV": 9.4, "5 eV": 5.0}, "plasmonic_quality_−ε1/ε2_at_633_nm": 0.36, "colour_CIELAB": {"L*": 78, "a*": 3, "b*": 4, "C*": 5}, "sunlight_absorbed_by_an_opaque_piece_percent": 42, "daylight_through_a_10_nm_film_percent": 33, "width_of_hyperbolic_range_eV": 0.0, "absorption_of_a_small_sphere_in_water_um2_per_um3": {"400 to 700 nm": 22, "700 to 1350 nm": 5.3}, "mean_interband_ε2_from_800_to_2500_nm": 40}, "ground_state": {"method": "r²SCAN", "program": "dft", "energy_above_hull_meV_per_atom": 4, "magnetic_order": "none"}, "notes_on_the_results": {"notes": ["The free electrons' plasma energy is 1.86 eV (2.0 along a, 1.7 along b and 1.8 along c). The plasmon is given for light polarised along a, where the crystal conducts best. That polarisation's ε₁ first rises through zero at 0.19 eV, but with an ε₂ of 145 that is too damped to count as a plasmon. The lowest zero that is sharp, or has little loss, is the plasmon at 12.62 eV.", "For light polarised along a, the ε₂ of the transitions between bands is already over 1 at 0.3 eV, the lowest energy that is looked at, so no onset is given. A clear window, in which it stays under 1 just above the plasmon, is looked for only where the plasmon lies under 5 eV.", "At 633 nm, depending on the polarisation, it reflects 54% along a, 54% along b and 63% along c, a contrast of 10 points by the unrounded values.", "The absorption of a small sphere of it in water has no strong, clear peak between 0.5 and 5 eV, but rises to 88 μm² per μm³ by 5 eV. The sphere's plasmon needs ε₁ near −3.5 and a small ε₂.", "From 0.80 eV to 1.23 eV, ε₁ is negative for one polarisation and positive for another, and that is the widest of several such stretches. But to count as hyperbolic it has to be larger in size than ε₂ in both, and no such range is 0.05 eV wide. Within that stretch it comes nearest at 0.92 eV, where ε is 4.0 + 36i along a, −2.1 + 35i along b and −5.1 + 40i along c."]}, "run_times": {"this_property": ["r²SCAN single point with independent-particle optics (18 atoms, 5×5×5 k-mesh, 297 bands, k·p interpolation between the k-points): 1.7 min on 16 vCPUs (AMD EPYC)."]}}